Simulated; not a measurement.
{"formula": "LiAg", "space_group": "Pm-3m", "property": "Seebeck coefficient against doping and temperature", "of": {"carriers": "holes"}, "method": {"name": "Boltzmann equation at a constant relaxation time, on HSE06's bands with spin–orbit coupling, as our own script fitted them to its levels and r²SCAN's", "program": "The DFT code and BoltzTraP2 26.3.1", "known_error": "In our tests on five undoped semimetals at 300 K, it had the wrong sign in two, and missed the measured coefficients by 8 to 79 μV/K, while it gave another, Fe₂VAl, a false gap of about 1 eV. In later tests with the DFT code on ScAs and WSi₂, whose bands overlap by over 1 eV, it had the right signs, and missed their small coefficients by up to 7 μV/K. Our only test on a doped crystal whose bands overlap by over 0.1 eV in r²SCAN was Cu₃SbSe₄, which is really a semiconductor, and there it missed measured coefficients by up to 370 μV/K."}, "notes": ["Each mass is that of one parabolic band with as many holes and the same conductivity or Seebeck coefficient. Those are of the holes alone, and count the undoped crystal's own among them. The Seebeck mass is null where no such band was found.", "While one sign of carrier conducts, the coefficient depends on how the relaxation time changes with energy, and not on its length. The second set of values has scattering in proportion to the density of states, which in doped crystals missed measurements by more, nearly always falling short, and sometimes had the wrong sign. Among undoped semimetals it had the measured sign in CoSi, NbP, NbAs, TaAs and ScAs, but on r²SCAN's bands not in Fe₂VAl.", "Doping only moves the Fermi level in the static crystal's bands, which is crude at 10²¹ per cm³. Phonon drag and polarons are left out, and whether the crystal can be so doped or so heated isn't calculated.", "The remaining notes are on the crystal's structure and ground state.", "A real form can lie above another if it is made at high pressure or temperature. DFT can also misrank two forms, as r²SCAN puts rutile above anatase, and hcp Co above bcc."], "caution": "Some of these results are doubtful; see the notes after them.", "values": {"net_doping_per_cm3": [1e+18, 1e+19, 1e+20, 1e+21], "seebeck_coefficient_microvolt_per_K": {"300 K": [-2, -2, -2, -3], "600 K": [-5, -5, -5, -5], "900 K": [-8, -8, -8, -8]}, "seebeck_coefficient_with_scattering_by_density_of_states_microvolt_per_K": {"300 K": [0, 0, 1, 1], "600 K": [1, 1, 1, 1], "900 K": [2, 2, 2, 2]}, "conductivity_over_relaxation_time_1e18_per_ohm_m_s": {"300 K": [1300, 1300, 1300, 1300], "600 K": [1300, 1300, 1300, 1300], "900 K": [1300, 1300, 1300, 1300]}, "undoped_seebeck_coefficient_microvolt_per_K": {"300 K": -2, "600 K": -5, "900 K": -8}, "undoped_seebeck_coefficient_with_scattering_by_density_of_states_microvolt_per_K": {"300 K": 0, "600 K": 1, "900 K": 2}, "undoped_conductivity_over_relaxation_time_1e18_per_ohm_m_s": {"300 K": 1300, "600 K": 1300, "900 K": 1300}, "undoped_carriers_of_each_sign_per_cm3": {"300 K": 7.4e+21, "600 K": 7.4e+21, "900 K": 7.5e+21}, "fermi_level_below_the_valence_band_top_eV": {"300 K": [4.53, 4.53, 4.54, 4.59], "600 K": [4.53, 4.53, 4.54, 4.59], "900 K": [4.53, 4.53, 4.54, 4.6]}, "conductivity_mass_in_electron_masses": {"300 K": [0.42, 0.42, 0.42, 0.43], "600 K": [0.42, 0.42, 0.42, 0.43], "900 K": [0.42, 0.42, 0.42, 0.43]}, "seebeck_mass_in_electron_masses": {"300 K": [0.55, 0.55, 0.55, null], "600 K": [0.51, 0.51, 0.52, 0.52], "900 K": [0.5, 0.5, 0.5, 0.51]}, "overlap_of_these_bands_eV": 6.14}, "structure": {"cell": {"a": 3.143}, "sites": [["Li", "1a", 0, 0, 0], ["Ag", "1b", 0.5, 0.5, 0.5]], "relaxed_in": "r²SCAN", "starting_structure": "a measured one from the Crystallography Open Database"}, "ground_state": {"method": "r²SCAN", "program": "dft", "energy_above_hull_meV_per_atom": 11, "magnetic_order": "none"}, "notes_on_the_results": {"notes": ["The bands are r²SCAN's, corrected by a fit to HSE06's own levels at 67 k-points. Near the edges the fit misses a point that is left out of it by about 5 meV, on average.", "The bands have an overlap of 6.14 eV, against an overlap of 5.66 eV in r²SCAN with spin–orbit coupling. A narrow gap or an overlap can change much with the method, and these results with it.", "Within 0.3 eV of their top, the valence bands have maxima at R (one valley). Valleys with a barrier of under 15 meV between them count as one.", "BoltzTraP2 interpolated the bands from 798 k-points that symmetry leaves distinct, and misses further points in and around the overlap by about 4 meV.", "If the real crystal has a gap, even HSE06 may leave it too narrow or closed, since the structure was relaxed without one, which can move the bonds that set it.", "The undoped crystal's own electrons and holes change the coefficient by 10 μV/K or more up to 10²⁰ per cm³ at 300 K, up to 10²¹ at 600 K and up to 10²¹ at 900 K, and the second set's often at heavier doping and lower temperature too. Those values, of which some even have their sign reversed, hang on the overlap, and on giving electrons and holes the same relaxation time.", "The undoped values hang on the overlap, and the coefficient above all on the assumption that electrons and holes have the same relaxation time. At 600 and 900 K the two sets disagree even in its sign, so the bands alone don't settle it.", "No doping that was calculated gives the coefficient the carriers' own sign, so they have no power factor.", "The remaining notes are on the crystal's structure and ground state.", "The crystal lies 11 meV per atom above another structure of this formula, one from Alexandria in space group I4_1/amd."]}, "run_times": {"this_property": ["r²SCAN+SOC single point with band energies, 7 runs (2 atoms, 13×13×13 k-mesh): from 9 s (bands at 19 k-points) to 18 s (bands at 281 k-points) on 4 vCPUs (Intel Xeon), summing to 86 s.", "Gaussian-process model of a hybrid's correction to the bands, 3 runs: 1 to 2 s each on 4 vCPUs (AMD EPYC), summing to 4 s.", "HSE06+SOC single point with band energies, 2 runs (2 atoms, 256 k-points, light settings): 13 s (bands at 28 k-points) and 19 s (bands at 20 k-points) on 16 vCPUs (Intel Xeon).", "BoltzTraP2, band interpolation and Boltzmann transport (2 atoms, 3 bands, 798 irreducible k-points): 69 s on 4 vCPUs (AMD EPYC).", "BoltzTraP2, band interpolation and search for valleys (2 atoms, 3 bands, 798 irreducible k-points): 58 s on 4 vCPUs (AMD EPYC).", "Together these used 23 vCPU-minutes."]}}